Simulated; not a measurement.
{"formula": "Ba3GaS4Br", "space_group": "Pnma", "property": "lattice thermal conductivity", "of": {"temperature_K": 300}, "method": {"name": "the phonons' Boltzmann equation with three-phonon, four-phonon and isotope scattering, and wave-like tunnelling between branches, on forces from r²SCAN+rVV10", "program": "The DFT code, phono3py 4.13 and FourPhonon 1.3, with our own scripts for the force constants", "known_error": "In our test of r²SCAN near 300 K on 44 crystals that are bonded in three dimensions, it lay typically 13% above single crystals' measured values and 50% above polycrystals', and one in ten was off by a factor of 2."}, "notes": ["The conductivity is a mean over directions, for the perfect lattice as it is at 0 K, whether or not that survives to this temperature.", "The force constants were fitted to the forces in 40 randomly displaced supercells, with Born charges found by perturbation theory with r²SCAN.", "The strongest bonds set the cubic forces' share, which says little of a loosely held atom.", "The carriers' medians are weighted by the heat that each mode carries, and that of the free path needn't be the product of the other two. These medians follow whichever modes still carry the heat, so more scattering can raise them.", "Branches are counted from the lowest at each wavevector.", "The phonons' mesh has 125 wavevectors, and a listed mode's share of the heat is that of all its equivalent wavevectors together. The modes nearest Γ also stand for the longer waves that the mesh misses, so their shares, and those of the lowest frequencies, depend on the mesh.", "Tunnelling between branches is in the conductivity, and is left out of the shares of the heat and of the medians.", "An element's sites are numbered in the order in which the structure lists them.", "Wavevectors q are in the reciprocal axes of the conventional cell.", "The remaining notes are on the crystal's structure and ground state.", "The gap in r²SCAN+rVV10 is typically 20 to 30% too narrow, by our tests."], "structure": {"cell": {"a": 12.38, "b": 9.638, "c": 8.455}, "sites": [["Ba", "4c", 0.0244, 0.25, 0.0845], ["Ba", "8d", 0.164, 0.0198, 0.5864], ["Ga", "4c", 0.3936, 0.25, 0.8093], ["S", "4c", 0.2136, 0.25, 0.8593], ["S", "4c", 0.4925, 0.25, 0.0355], ["S", "8d", 0.0724, 0.549, 0.1869], ["Br", "4c", 0.267, 0.25, 0.3293]], "relaxed_in": "r²SCAN+rVV10", "starting_structure": "a measured one from the Crystallography Open Database"}, "values": {"conductivity_W_per_m_K": 0.78, "conductivity_by_axis_W_per_m_K": {"a": 0.7, "b": 0.89, "c": 0.74}, "isotopically_pure_conductivity_W_per_m_K": 0.78, "conductivity_in_100_nm_grains_W_per_m_K": 0.66, "conductivity_by_axis_within_one_100_nm_grain_W_per_m_K": {"a": 0.6, "b": 0.77, "c": 0.62}, "frequency_below_which_heat_is_carried_in_100_nm_grains_cm-1": {"50%": 35, "90%": 109}, "percent_of_heat_by_the_lowest_three_branches_in_100_nm_grains": 67, "lattice_thermal_diffusivity_mm2_per_s": 0.56, "isochoric_heat_capacity_MJ_per_m3_K": 1.39, "heat_carriers": {"median_free_path_nm": 17, "median_speed_km_per_s": 2.0, "median_lifetime_ps": 7.1, "percent_of_heat_capacity_that_carries_half_the_heat": 0.5}, "frequency_below_which_heat_is_carried_cm-1": {"50%": 33, "90%": 90}, "percent_of_heat_by_frequency_cm-1": {"0 to 20": 13, "20 to 40": 57, "40 to 60": 14, "60 to 80": 5, "80 to 100": 3, "100 to 120": 2, "120 to 140": 1, "140 to 160": 1, "over 160": 5}, "percent_of_heat_by_branch": {"1": 25, "2": 21, "3": 27, "4": 2, "5": 2, "6": 1, "7 to 108": 22}, "modes_that_carry_the_most_heat": [{"branch": 3, "at": "q = (0, 1/5, 0)", "equivalent_wavevectors": 2, "frequency_cm-1": 30, "speed_km_per_s": 4.1, "lifetime_ps": 17, "percent_of_heat": 6.2}, {"branch": 3, "at": "q = (0, 0, 1/5)", "equivalent_wavevectors": 2, "frequency_cm-1": 29, "speed_km_per_s": 3.5, "lifetime_ps": 14, "percent_of_heat": 4.4}, {"branch": 3, "at": "q = (1/5, 0, 0)", "equivalent_wavevectors": 2, "frequency_cm-1": 21, "speed_km_per_s": 3.8, "lifetime_ps": 19, "percent_of_heat": 4.2}, {"branch": 3, "at": "q = (1/5, 0, 1/5)", "equivalent_wavevectors": 4, "frequency_cm-1": 36, "speed_km_per_s": 3.4, "lifetime_ps": 8.5, "percent_of_heat": 3.8}, {"branch": 3, "at": "q = (1/5, 1/5, 0)", "equivalent_wavevectors": 4, "frequency_cm-1": 35, "speed_km_per_s": 3.8, "lifetime_ps": 7.0, "percent_of_heat": 3.5}, {"branch": 1, "at": "q = (1/5, 1/5, 1/5)", "equivalent_wavevectors": 8, "frequency_cm-1": 23, "speed_km_per_s": 1.8, "lifetime_ps": 12, "percent_of_heat": 2.7}, {"branch": 1, "at": "q = (0, 1/5, 1/5)", "equivalent_wavevectors": 4, "frequency_cm-1": 21, "speed_km_per_s": 1.9, "lifetime_ps": 20, "percent_of_heat": 2.7}, {"branch": 2, "at": "q = (1/5, 0, 0)", "equivalent_wavevectors": 2, "frequency_cm-1": 12, "speed_km_per_s": 2.2, "lifetime_ps": 36, "percent_of_heat": 2.6}], "heat_capacity_weighted_anharmonic_linewidth_percent_of_frequency": 3.8, "cubic_forces_at_classical_thermal_displacements_percent_of_harmonic": 20, "four_phonon_percent_of_heat_carrying_phonons_scattering": 11, "tunnelling_percent_of_conductivity": 26}, "ground_state": {"method": "r²SCAN+rVV10", "program": "dft", "energy_above_hull_meV_per_atom": 0, "magnetic_order": "none"}, "notes_on_the_results": {"notes": ["The conductivity would be 11% higher without four-phonon scattering, and unchanged in the relaxation-time approximation.", "Our own correction for the longest sound waves, which phono3py's mesh samples poorly, gives 14% of the conductivity.", "The grains' walls are taken to scatter every phonon. The conductivity in grains includes 0.20 W/(m K) of tunnelling, which was calculated again with the walls' scattering added to the modes' widths. The values by axis within one grain include tunnelling.", "Tunnelling isn't calculated again for the mean values without four-phonon scattering and with one isotope of each element, but is held at 0.20 W/(m K).", "By the fitted force constants, the lowest optical mode at Γ is 41 cm⁻¹, with 75% of its kinetic energy on Ba (74% on Ba2) and 23% on S (12% on S1); and the lowest mode of the waves that double the cell, at q = (1/2, 0, 0), is 28 cm⁻¹, moving the atoms mostly along b, with 62% of its kinetic energy on Ba (43% on Ba2 and 19% on Ba1), 19% on S and 10% on Br. Under 40 cm⁻¹ the fit can be off by tens of cm⁻¹, and can hide a weak instability. A mode can be low because its atoms are heavy, so these shares needn't show which atom is held most loosely.", "A separate calculation of its harmonic spectrum, by frozen waves, found no imaginary mode at its own wavevectors."]}, "run_times": {"this_property": ["Drawing of randomly displaced supercells: 2 s on 4 vCPUs (AMD EPYC).", "r²SCAN+rVV10 single point, 44 runs: from 10 s (108 atoms, 1 k-point) to 57 s (180 atoms, 2 k-points) on 16 vCPUs, summing to 18 min.", "r²SCAN DFPT permittivity and Born charges with their ground state (36 atoms, 12 k-points, further k-points of its own for the field's response): 47 s on 16 vCPUs (AMD EPYC).", "phono3py and FourPhonon, phonon Boltzmann transport with three-phonon scattering and randomly sampled four-phonon processes, after a fit of force constants to given forces (36 atoms, 125 three-phonon q-points): 6.9 min on 16 vCPUs (AMD EPYC).", "Together these used 7.0 vCPU-hours."]}}